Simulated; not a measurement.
{"formula": "Ag3NbS4", "space_group": "P-43m", "property": "point defect", "of": {"defect": "interstitial H"}, "method": {"name": "DD-RSH-CAM supercell at one k-point, with the atoms held where r²SCAN+rVV10 left them after a search in PBEsol, and corrected for its size", "program": "VASP 6.6.1, with our DFT code for the band gap and the permittivities, and pydefect 0.10.1 for the correction"}, "notes": ["Charges from +1 to −1 were calculated, in a supercell of 48 atoms whose images lie 10.4 Å apart. There, at one mean-value k-point, away from Γ, VASP relaxed ten defect structures with PBEsol, and then, with r²SCAN+rVV10, the best at each charge that the defect held. A relaxation stops, often at its first step in the second functional, once it is predicted to gain under 4 meV more in the first or 8 meV in the second, and that gain is counted. One that runs out of steps may have up to 50 meV left. The size correction (after Kumagai and Oba) uses a static permittivity of 5.2.", "VASP then ran DD-RSH-CAM on three of the defect's structures and on the perfect cell, with the atoms held. Those are the states that were stable in r²SCAN or might become so, and the hybrid hasn't tested any other charge. The valence-band top is the perfect cell's highest level, moved by r²SCAN's step from its k-point to the true top, and the gap of 3.4 eV is DD-RSH-CAM's by our DFT code. DD-RSH-CAM's share of exact exchange falls from 100% at short range to 21% at long range, which is the inverse of the crystal's electronic permittivity, and is half way between at 0.4 Å. Where a band edge is made of d levels whose shell isn't full, DD-RSH-CAM's gap can be far too wide: by 1 to 3 eV in the monoxides from MnO to NiO (Liu et al., 2020, J. Phys.: Condens. Matter 32, 015502). In our tests it is 0.7 eV too wide in TiO₂, whose shell is empty, and in LiCoO₂, whose cobalt has no moment, it is 6.5 eV where HSE06 gives 4.2.", "Only its likeliest places were calculated, so a lower one may have been missed. Only the nearest neighbours are listed, so longer bonds may be left out.", "The remaining notes are on the crystal's structure and ground state.", "r²SCAN+rVV10 puts Cu's and Ag's filled d levels too high, so such a compound's gap is typically 0.6 to 1.1 eV too narrow, and can close."], "values": {"host_band_gap_eV": 3.39, "stable_charges": [1, 0, -1], "transition_levels": [{"charges": "+1/0", "above_valence_band_eV": 1.57, "below_conduction_band_eV": 1.83}, {"charges": "0/-1", "above_valence_band_eV": 2.65, "below_conduction_band_eV": 0.74}]}, "structure": {"cell": {"a": 5.988}, "sites": [["Ag", "3c", 0, 0.5, 0.5], ["Nb", "1b", 0.5, 0.5, 0.5], ["S", "4e", 0.2741, 0.2741, 0.2741]], "relaxed_in": "r²SCAN+rVV10", "starting_structure": "a calculated one, made by putting other elements into a structure from the Materials Project or the Crystallography Open Database and relaxing it with the learned potential PET-OMat"}, "ground_state": {"method": "r²SCAN+rVV10", "program": "our DFT code", "energy_above_hull_meV_per_atom": 41, "magnetic_order": "none"}, "notes_on_the_results": {"notes": ["As the Fermi level rises through the gap, the defect's charge goes from +1 to 0, then −1. (+1/0) lies 1.57 eV above the valence-band top and 1.83 eV below the conduction-band bottom. (0/−1) lies 2.65 eV above the valence-band top and 0.74 eV below the conduction-band bottom.", "Counting from the valence-band top, the study from r²SCAN+rVV10's energies, in HSE06's gap of 2.6 eV, has (+1/0) at 1.27 eV; (0/−1) at 1.71 eV. That puts (+1/0) 1.29 eV and (0/−1) 0.85 eV below HSE06's conduction-band bottom.", "At a charge of +1, it has 1 S at 1.36 Å. At a charge of 0, with one unpaired electron and 84% of the atoms' spin on one Nb, it has 1 S at 1.36 Å, and one Ag atom has moved 0.8 Å away from it. At a charge of −1, it has 1 Nb at 1.81 Å."], "on_the_method": {"known_error": "This sort of defect wasn't checked systematically, but donors' levels deeper than 0.1 eV were 0.4 eV from measured ones on average, and anion vacancies' 0.2 eV."}}, "run_times": {"this_property": ["Our DFT code, r²SCAN DFPT permittivity and Born charges with their ground state (8 atoms, 5×5×5 k-mesh, further k-points of its own for the field's response): 23 s on 4 vCPUs (AMD EPYC).", "Our DFT code, RPA@r²SCAN dielectric matrix at one q-point with its ground state (8 atoms, 4 k-points, 896 empty bands, 150 eV screening cutoff): 11 s on 16 vCPUs (AMD EPYC).", "Our DFT code, DD-RSH-CAM single point (8 atoms, 54 k-points): 20 s on 16 vCPUs (AMD EPYC).", "Our DFT code, DD-RSH-CAM's screened stand-in single point with band energies (8 atoms, 54 k-points, bands at 2 k-points): 60 s on 16 vCPUs (Intel Xeon).", "Our DFT code, r²SCAN single point, 2 runs (8 atoms): 8 s (54 k-points) and 12 s (256 k-points) on 4 vCPUs (AMD EPYC).", "Our DFT code, r²SCAN single point with band energies, 2 runs (8 atoms, 54 k-points): 11 s (bands at 19 k-points) and 13 s (bands at 13 k-points) on 4 vCPUs (AMD EPYC).", "Our DFT code, HSE06 single point with band energies (8 atoms, 54 k-points, bands at 2 k-points): 43 s on 16 vCPUs (AMD EPYC).", "Our DFT code, r²SCAN single point with band energies (8 atoms, 5×5×5 k-mesh, bands at 4 k-points): 6 s on 4 vCPUs (Intel Xeon).", "Our DFT code, r²SCAN DFPT Γ-point phonons, permittivity and Born charges with their ground state (8 atoms, 5×5×5 k-mesh, further k-points of its own for the field's response): 26 s on 16 vCPUs (AMD EPYC).", "pydefect, finite-size charge corrections, 12 runs: 2 to 3 s each on 4 vCPUs (AMD EPYC), summing to 32 s.", "Its runs, timed or not, include those on the perfect crystal, and the semilocal search for the defect's structures."]}}